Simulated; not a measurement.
{"formula": "ErPuI6", "space_group": "R-3", "property": "band gap", "method": {"name": "HSE06, without phonons or spin–orbit coupling", "program": "our DFT code", "known_error": "We have no test on such magnets, and in our tests on four magnetic dioxides of actinides HSE06 missed the measured gap by 0.3 eV on average."}, "notes": ["Whether the gap is direct is judged in the zone of the magnetic cell, which is twice as large as the crystal's primitive cell and folds its bands.", "Real 4f levels can lie within the gap, and absorb light below it.", "The gap with spin–orbit coupling isn't calculated, since our PAW files with 4f electrons in the core are only scalar-relativistic.", "Spin–orbit coupling, which is left out, splits a partly filled f shell, and may change this gap markedly.", "The remaining notes are on the crystal's structure and ground state.", "Er is calculated as trivalent, with its 4f electrons held in the core, so their moment and levels are left out. Its PAW file is pslibrary's, regenerated with an added f projector that was set by agreement with VASP.", "A partly filled 5f shell has several states in r²SCAN, and a calculation can end in one that is up to 0.1 eV per atom above the lowest, with another gap and another ranking of the magnetic orders.", "r²SCAN puts the filled 5f levels of plutonium too high and the empty ones too low, so the real gap may be much wider than r²SCAN's, as it was by 1.5 to 2 eV in our tests of three dioxides.", "r²SCAN+rVV10 can choose the wrong magnetic order, or give one to a crystal that really has none."], "caution": "The crystal's structure or ground state is in some doubt; see the notes after the results.", "values": {"band_gap_eV": 2.53, "gap_type": "indirect", "least_direct_gap_eV": 2.56, "band_gap_with_spin_orbit_eV": null}, "structure": {"cell": {"a": 7.443, "c": 20.691}, "sites": [["Er", "3a", 0, 0, 0], ["Pu", "3b", 0, 0, 0.5], ["I", "18f", 0.0075, 0.3299, 0.7485]], "relaxed_in": "r²SCAN+rVV10", "starting_structure": "a calculated one from the Alexandria database"}, "ground_state": {"method": "r²SCAN+rVV10", "program": "our DFT code", "energy_above_hull_meV_per_atom": 58, "band_gap_eV": 1.01, "magnetic_order_without_4f_moments": "antiferromagnetic", "kind_of_order_is_decided_in_this_method": false}, "notes_on_the_results": {"notes": ["The remaining notes are on the crystal's structure and ground state.", "The ground state's moments on plutonium are the spins alone, without the orbital moments that spin–orbit coupling brings. The real moments on plutonium, and their order, may be quite different, or they may vanish.", "The magnetic order is undecided, since the lowest states are too close to rank with confidence.", "In its magnetic order, a distortion strains the crystal by up to 0.4%, which is averaged out in the structure that is given."]}, "run_times": {"this_property": ["Our DFT code, HSE06 single point with band energies, 2 runs (16 atoms, 18 k-points, bands at 3 k-points, spin-polarised): 27 to 35 min each on 32 vCPUs.", "Our DFT code, PBEsol+U single point, 2 runs (16 atoms, 4 k-points, spin-polarised): 10 s to 1.9 min each on 4 vCPUs (AMD EPYC).", "Our DFT code, PBEsol+U search for the lowest filling of the orbitals (16 atoms, 4 k-points, spin-polarised, light settings): 2.1 min on 4 vCPUs (AMD EPYC).", "Together these used 33 vCPU-hours."]}}